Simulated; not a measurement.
{"formula": "Pb2(CO3)Br2", "space_group": "P4/mbm", "property": "orbital make-up of the electronic states", "method": {"name": "r²SCAN, with Löwdin's projections of the states", "program": "our DFT code", "known_error": "In our tests on 61 crystals, our DFT code and VASP agreed within 0.05 eV on a centre and 1 point on a share nine times in ten, but another choice of orbitals often changes a share by 10 to 60% of itself, and typically moves a centre by 0.1 eV, or by 0.3 for an early metal's d and 0.7 for a metal's p."}, "notes": ["Our DFT code projects the states on free atoms' orbitals, made orthogonal by Löwdin's method, and our own script averages over energy, so counts and shares are approximate.", "A shell's centre is the mean energy of the middle 80% of its filled states, over all its element's atoms, and its marks are the means around their 10% and 90% points. Its count includes its share of the bonds, so a formally empty shell has one too.", "What a shell has below the lowest energy that is counted, as in the 2s bands of N, O and F, is left out, so its count can be short.", "Energies are from the valence-band top, and states are counted down to −12 eV, or −17 for Pb 6s. A shell may have gaps between its marks, so its centre is a mean and needn't be a level. Weight in a distant band can pull a mark far out, and the centre too.", "The shares of the highest filled and the lowest empty state are means over any states that are degenerate with them. Those within 0.3 eV can differ, since a flatter band nearby can outweigh that state.", "The rest of the states lies in shells that aren't named, such as most elements' outer s, or in no orbital, as between the atoms.", "These states are calculated without spin–orbit coupling, which would split Br 4p and Pb 6p.", "The remaining notes are on the crystal's structure and ground state.", "The gap in r²SCAN is typically 20 to 30% too narrow, by our tests.", "With spin–orbit coupling a gap in r²SCAN is usually too narrow, so it needn't be nearer the real one than the gap without."], "values": {"filled_shells": {"Pb 6s": {"electrons_per_atom": 1.9, "centre_eV": -5.86, "lower_mark_eV": -8.5, "upper_mark_eV": -0.9}, "Pb 6p": {"electrons_per_atom": 1.0, "centre_eV": -2.9, "lower_mark_eV": -6.9, "upper_mark_eV": -1.2}, "C 2p": {"electrons_per_atom": 1.4, "centre_eV": -6.22, "lower_mark_eV": -7.3, "upper_mark_eV": -5.3}, "O 2p": {"electrons_per_atom": 4.7, "centre_eV": -3.6, "lower_mark_eV": -7.7, "upper_mark_eV": -0.9}, "Br 4p": {"electrons_per_atom": 5.4, "centre_eV": -1.25, "lower_mark_eV": -2.9, "upper_mark_eV": -0.4}}, "shares_within_0.3_eV_of_the_valence_band_top_percent": {"Br 4p": 61, "O 2p": 22, "Pb 6s": 13, "Pb 6p": 2, "the rest": 1}, "shares_within_0.3_eV_of_the_conduction_band_bottom_percent": {"Pb 6p": 75, "C 2p": 4, "O 2p": 2, "Br 4p": 2, "Pb 6s": 1, "the rest": 15}, "shares_of_the_highest_filled_state_percent": {"Br 4p": 56, "O 2p": 25, "Pb 6s": 18, "the rest": 1}, "shares_of_the_lowest_empty_state_percent": {"Pb 6p": 77, "O 2p": 2, "Br 4p": 1, "C 2p": 1, "Pb 6s": 1, "the rest": 19}}, "structure": {"cell": {"a": 8.369, "c": 9.151}, "sites": [["Pb", "8k", 0.162, 0.662, 0.2498], ["C", "4g", 0.3243, 0.8243, 0], ["O", "4g", 0.2139, 0.7139, 0], ["O", "8k", 0.3735, 0.8735, 0.1243], ["Br", "4e", 0, 0, 0.2314], ["Br", "4h", 0.3485, 0.8485, 0.5]], "relaxed_in": "r²SCAN", "starting_structure": "a measured one from the Crystallography Open Database"}, "ground_state": {"method": "r²SCAN", "program": "our DFT code", "energy_above_hull_meV_per_atom": 0, "magnetic_order": "none"}, "run_times": {"this_property": ["Our DFT code, r²SCAN single point with density of states (32 atoms, 3×3×3 k-mesh, 294-point k-mesh for the density of states): 37 s on 16 vCPUs (AMD EPYC)."]}}